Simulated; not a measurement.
{"formula": "CuCoF5", "space_group": "C2/c", "property": "effective masses", "method": {"name": "r²SCAN+U without spin–orbit coupling or phonons, as the bare bands' conductivity masses, averaged over each edge's carriers at 300 K", "program": "The DFT code and BoltzTraP2 26.3.1"}, "notes": ["A carrier's mass is the harmonic mean over directions.", "The distance to the next band is the least at one k-point, among the states within 0.1 eV of the edge.", "The moments are held in their order, which a real crystal may have lost at 300 K. Another order, even of nearly the same energy, can halve or double a heavy mass.", "Values are capped at 50 mₑ. A heavier mass is only rough, and the interpolation's noise can make it far too light.", "These masses can depend strongly on the U, and with the same U two codes differed by a quarter in one of our tests. Real carriers in such a crystal may hop as small polarons, which are left out.", "Coordinates of k are in the reciprocal axes of the conventional cell.", "The remaining notes are on the crystal's structure and ground state.", "r²SCAN+U can choose the wrong magnetic order, or give one to a crystal that really has none."], "caution": "Some of these results are doubtful; see the notes after them.", "structure": {"cell": {"a": 6.923, "b": 7.35, "c": 7.488, "beta": 113.04}, "sites": [["Cu", "4a", 0, 0, 0], ["Co", "4b", 0, 0.5, 0], ["F", "4e", 0, 0.4501, 0.25], ["F", "8f", 0.0264, 0.2516, 0.9691], ["F", "8f", 0.1964, 0.0324, 0.3855]], "relaxed_in": "r²SCAN+U (U = 2.3 eV on Co)", "starting_structure": "a guess, made by putting other elements into another crystal's structure, and relaxing or resizing it with learned potentials"}, "values": {"electron_mass_mₑ": 36, "electron_masses_by_direction_mₑ": {"along b": 20, "at 14° from [10−1]": 43, "at 9° from [101]": "over 50"}, "electron_density_of_states_mass_mₑ": 19, "effective_density_of_conduction_states_at_300_K_per_cm3": 2.1e+21, "conduction_bottom_at": "zone-boundary point k = (0.5, 0.5, −0.5)", "distance_to_the_next_conduction_band_of_its_spin_eV": 0.0, "hole_mass_mₑ": 8.1, "hole_masses_by_direction_mₑ": {"along c": 3.7, "normal to the bc plane": 14, "along b": 36}, "hole_density_of_states_mass_mₑ": 11, "effective_density_of_valence_states_at_300_K_per_cm3": 8.6e+20, "valence_top_at": "near k = (0.05, 0.46, −0.01)", "distance_to_the_next_valence_band_of_its_spin_eV": 0.3}, "ground_state": {"method": "r²SCAN+U", "program": "dft", "energy_above_hull_meV_per_atom": 16, "magnetic_order": "antiferromagnetic"}, "notes_on_the_results": {"notes": ["Electrons, whose edge lies at the zone-boundary point k = (0.5, 0.5, −0.5): 19.8 mₑ along b, 42.6 at 14° from [10−1] and 110 at 9° from [101], with a harmonic mean of 36.1. Their density-of-states mass, with all bands and valleys, is 19.1 mₑ. At the edge's own wavevector, the next band of its spin lies 0.07 eV higher. Among the states within 0.1 eV of the edge, that vertical distance falls to zero.", "The gap of these bands, 1.59 eV, is well under HSE06's, 3.76, but HSE06 can overstate the gaps of such compounds, so either may be the nearer.", "The remaining notes are on the crystal's structure and ground state.", "The crystal has moments on Cu, which has no U, and in our tests on such compounds the gap in r²SCAN+U was typically a third of HSE06's."], "on_the_method": {"known_error": "We have no test on magnets or on bands as narrow as its electrons' and holes', whose masses depend strongly on the functional and the U, and whose real carriers often hop as small polarons."}}, "run_times": {"this_property": ["r²SCAN+U single point with band energies, 5 runs (14 atoms, 243 k-points, spin-polarised): from 30 s (bands at 163 k-points) to 89 s (bands at 291 k-points) on 16 vCPUs (AMD EPYC), summing to 4.5 min.", "BoltzTraP2, band interpolation and Boltzmann transport (14 atoms, 12 bands, 414 irreducible k-points): 6 s on 4 vCPUs (AMD EPYC).", "Together these used 72 vCPU-minutes."]}}